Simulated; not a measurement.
{"formula": "Ta4NbMo", "space_group": "C2/m", "property": "relaxed structure and formation energy", "method": {"name": "r²SCAN", "program": "dft", "known_error": "On alloys and other crystals with few anions or none in our tests, it missed measured formation enthalpies by 0.05 eV per atom and volumes by 1.5% on average. Its competing phases and elements may have used any of our builds. Put on one zero, their energies agreed within 0.13 meV per atom in nine of ten, but about one magnetic run in fifty ended in another state."}, "notes": ["A learned potential took the relaxation's first steps, and DFT finished it. No distortion of lower symmetry was looked for, except any that an order of spins or orbitals brings, so the crystal may be unstable against one.", "The values with spin–orbit coupling rest on a further run, with no atom moved. All the others leave it out.", "The hull is built from a list of measured and predicted phases of these elements, in the same method. Most of those were relaxed by a learned potential and then loosely by DFT, which in a few left the potential's cell as it was.", "In our tests the cohesive energies of 22 transition metals missed by 0.4 eV per atom on average, and a compound carries its elements' errors in proportion.", "The states at the Fermi level are averaged over about 0.1 eV.", "A label such as Ta1 counts that element's sites, in the structure's order.", "The formation energy is relative to bcc Ta, bcc Nb and bcc Mo.", "Our list of phases has no other structure of this formula, so none was compared."], "values": {"formation_energy_eV_per_atom": -0.072, "energy_above_hull_meV_per_atom": 13, "cohesive_energy_eV_per_atom": 7.39, "band_gap_eV": 0.0, "states_at_fermi_level_per_eV_per_atom": 1.08, "unenhanced_sommerfeld_coefficient_mJ_per_K2_per_mol_of_atoms": 2.56, "density_g_per_cm3": 14.39, "volume_Å3_per_atom": 17.55, "magnetic_order": "none", "formation_energy_with_spin_orbit_eV_per_atom": -0.077, "band_gap_with_spin_orbit_eV": 0.0, "states_at_fermi_level_with_spin_orbit_per_eV_per_atom": 1.1, "dimensions_of_bonding": 3, "is_polar": false, "nearest_neighbours_Å": {"Ta–Mo": 2.77, "Ta–Nb": 2.82}, "neighbours": {"Ta1": "2 Mo at 2.79 Å, 3 Nb (2 at 2.84 and 1 at 3.32 Å) and 9 Ta at 2.90 to 3.36 Å", "Ta2": "3 Mo (2 at 2.77 and 1 at 3.36 Å), 2 Nb at 2.82 Å and 9 Ta at 2.87 to 3.36 Å", "Nb": "10 Ta (4 at 2.82, 4 at 2.84 and 2 at 3.32 Å), 2 Nb at 3.25 Å and 2 Mo at 3.28 Å", "Mo": "10 Ta (4 at 2.77, 4 at 2.79 and 2 at 3.36 Å), 2 Mo at 3.25 Å and 2 Nb at 3.28 Å"}, "lowest_mixture_of_other_formulas": [{"formula": "Ta5Mo2", "space_group": "C2/m", "share_of_atoms": 0.583, "formation_energy_eV_per_atom": -0.141, "structure_is_from": "Alexandria"}, {"formula": "Ta2Nb3", "space_group": "C2/m", "share_of_atoms": 0.278, "formation_energy_eV_per_atom": -0.005, "structure_is_by_analogy": true}, {"formula": "Ta", "space_group": "P-42_1m", "share_of_atoms": 0.139, "formation_energy_eV_per_atom": -0.01, "lies_below_the_elements_reference": true, "structure_is_from": "the Materials Project"}], "energy_above_that_mixture_meV_per_atom": 13}, "structure": {"cell": {"a": 10.4, "b": 3.252, "c": 6.565, "beta": 108.42}, "sites": [["Ta", "4i", 0.3367, 0, 0.1739], ["Ta", "4i", 0.34, 0, 0.6639], ["Nb", "2a", 0, 0, 0], ["Mo", "2c", 0, 0, 0.5]], "relaxed_in": "r²SCAN", "before_relaxation": {"source": "a calculated one from the Alexandria database", "space_group": "C2/m", "cell": {"a": 10.44, "b": 3.271, "c": 6.577, "beta": 108.36}, "sites": [["Ta", "4i", 0.3366, 0, 0.1736], ["Ta", "4i", 0.3392, 0, 0.664], ["Nb", "2a", 0, 0, 0], ["Mo", "2c", 0, 0, 0.5]]}}, "notes_on_the_results": {"notes": ["The relaxed crystal is itself among the listed phases, one from Alexandria.", "No lower state came from starting with parallel or opposed spins."]}, "run_times": {"relaxation_and_ground_state": ["The learned potential PET-MAD, first guess at the structure, which DFT may not use (6 atoms): 13 s on 4 vCPUs (AMD EPYC).", "r²SCAN single point, 13 runs (6 atoms): from 8 s (288 k-points, light settings) to 23 s (972 k-points) on 4 vCPUs (AMD EPYC), summing to 3.1 min.", "r²SCAN single point, 4 runs (12 atoms, 144 k-points, spin-polarised, light settings): 7 to 16 s each on 16 vCPUs (AMD EPYC), summing to 51 s.", "r²SCAN relaxation, 2 runs (6 atoms): 9 s (392 k-points, 6 steps) and 12 s (972 k-points, 4 steps) on 16 vCPUs (AMD EPYC).", "r²SCAN single point with band energies (6 atoms, 480 k-points, bands at 516 k-points): 9 s on 16 vCPUs (AMD EPYC).", "r²SCAN single point with density of states (6 atoms, 225 k-points, 1,800-point k-mesh for the density of states): 7 s on 16 vCPUs (AMD EPYC).", "r²SCAN+SOC single point with density of states (6 atoms, 225 k-points, 1,800-point k-mesh for the density of states): 29 s on 16 vCPUs (AMD EPYC).", "Together these used 45 vCPU-minutes."]}}